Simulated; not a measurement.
{"formula": "Ca2SiB2O7", "space_group": "P-42_1m", "property": "point defect", "of": {"defect": "interstitial O"}, "method": {"name": "HSE06 supercell at one k-point, with the atoms held where r²SCAN left them after a search in PBEsol, and corrected for its size", "program": "VASP 6.6.1, with our DFT code for the band gap and the permittivities, and pydefect 0.10.1 for the correction"}, "notes": ["Charges from +2 to −2 were calculated, in a supercell of 96 atoms whose images lie 10.0 Å apart. There, at one mean-value k-point, away from Γ, VASP relaxed 16 defect structures with PBEsol, and then, with r²SCAN, the best at each charge that the defect held. A relaxation stops, often at its first step in the second functional, once it is predicted to gain under 4 meV more in the first or 8 meV in the second, and that gain is counted. One that runs out of steps may have up to 50 meV left. The size correction (after Kumagai and Oba) uses a static permittivity of 7.6 to 9.4 by axis.", "Each charge's spin was chosen at a k-point that splits degenerate levels, and in PBEsol unless another came close there, so a higher one may be the true one. Only its likeliest places were calculated, so a lower one may have been missed. Only the nearest neighbours are listed, so longer bonds may be left out.", "The remaining notes are on the crystal's structure and ground state.", "The gap in r²SCAN is typically 20 to 30% too narrow, by our tests."], "caution": "Some of these results are doubtful; see the notes after them.", "values": {"host_band_gap_eV": 7.72, "stable_charges": [2, 1, 0, -1, -2], "transition_levels": [{"charges": "+2/+1", "above_valence_band_eV": 0.41, "below_conduction_band_eV": 7.31}, {"charges": "+1/0", "above_valence_band_eV": 0.93, "below_conduction_band_eV": 6.79}, {"charges": "0/-1", "above_valence_band_eV": 2.52, "below_conduction_band_eV": 5.2}, {"charges": "-1/-2", "above_valence_band_eV": 3.01, "below_conduction_band_eV": 4.71}]}, "structure": {"cell": {"a": 7.103, "c": 4.806}, "sites": [["Ca", "4e", 0.1604, 0.6604, 0.4895], ["Si", "2a", 0, 0, 0], ["B", "4e", 0.3671, 0.8671, 0.0381], ["O", "2c", 0, 0.5, 0.8413], ["O", "4e", 0.3559, 0.8559, 0.7513], ["O", "8f", 0.0788, 0.1763, 0.813]], "relaxed_in": "r²SCAN", "starting_structure": "a measured one from the Crystallography Open Database"}, "ground_state": {"method": "r²SCAN", "program": "our DFT code", "energy_above_hull_meV_per_atom": 0, "magnetic_order": "none"}, "notes_on_the_results": {"notes": ["VASP then ran HSE06 on five of the defect's structures and on the perfect cell, with the atoms held. Those are the states that were stable in r²SCAN or might become so, and the hybrid hasn't tested any other charge. The valence-band top is the perfect cell's highest level, moved by r²SCAN's step from its k-point to the true top, and the gap of 7.7 eV is HSE06's by our DFT code.", "As the Fermi level rises through the gap, the defect's charge goes from +2 to +1, then 0, then −1, then −2. (+2/+1) lies 0.41 eV above the valence-band top and 7.31 eV below the conduction-band bottom. (+1/0) lies 0.93 eV above the valence-band top and 6.79 eV below the conduction-band bottom. (0/−1) lies 2.52 eV above the valence-band top and 5.20 eV below the conduction-band bottom. (−1/−2) lies 3.01 eV above the valence-band top and 4.71 eV below the conduction-band bottom.", "Counting from the valence-band top, the study from r²SCAN's energies, in the same gap, has (+2/+1) at 0.44 eV; (+1/0) at 0.86 eV; (0/−1) at 2.39 eV; (−1/−2) at 3.12 eV.", "At a charge of −2, it has 1 Si at 1.65 Å and 1 Ca at 2.49 Å, and 2 O atoms have moved 0.8 Å away from it. At a charge of −1, with one unpaired electron and 88% of the atoms' spin on two O, it has 1 Si at 1.68 Å, 1 O at 2.03 Å and 2 Ca at 2.34 to 2.38 Å, and one O atom has moved 0.9 Å away from it. At a charge of 0, it has 1 O at 1.52 Å and 1 Si at 1.74 Å. At a charge of +1, with one unpaired electron and 92% of the atoms' spin on two O, it has 1 O at 1.32 Å. At a charge of +2, it has 2 O at 1.37 to 1.65 Å.", "At a charge of +1, HSE06 leaves a force of 1.2 eV/Å, net of any in the perfect cell, on an atom, so that state might gain up to some tenths of an eV by relaxing.", "In the study in r²SCAN, the last hole at a charge of +2 and +1 is bound hardly more deeply, if at all, than one that traps itself in the perfect crystal, which gains 1.10 eV with its self-interaction avoided. So it may belong or pass to the host, and those charges may not be stable. HSE06 often makes so wide a gap too narrow, by a few tenths of an eV or, in the widest, by over 2 eV, so levels may lie further from one edge or both than is given, and one just inside the true gap may be missed."], "on_the_method": {"known_error": "This sort of defect wasn't checked systematically, but donors' levels deeper than 0.1 eV were 0.3 eV from measured ones on average, and anion vacancies' 0.5 eV."}}, "run_times": {"this_property": ["Our DFT code, r²SCAN single point (24 atoms, 48 k-points): 16 s on 4 vCPUs (Intel Xeon).", "Our DFT code, HSE06 single point with band energies (24 atoms, 36 k-points, bands at 1 k-point): 24 s on 16 vCPUs (AMD EPYC).", "Our DFT code, r²SCAN single point with band energies (24 atoms, 108 k-points, bands at 4 k-points): 21 s on 4 vCPUs (Intel Xeon).", "Our DFT code, r²SCAN DFPT Γ-point phonons, permittivity and Born charges with their ground state (24 atoms, 48 k-points, further k-points of its own for the field's response): 52 s on 16 vCPUs (AMD EPYC).", "pydefect, finite-size charge corrections, 19 runs: 1 to 2 s each on 4 vCPUs (AMD EPYC), summing to 28 s.", "Its runs, timed or not, include those on the perfect crystal, and the semilocal search for the defect's structures."]}}